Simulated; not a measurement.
{"formula": "CsKTcF6", "space_group": "P-31c", "property": "orbital make-up of the electronic states", "method": {"name": "r²SCAN, with Löwdin's projections of the states", "program": "our DFT code", "known_error": "In our tests on 61 crystals, our DFT code and VASP agreed within 0.05 eV on a centre and 1 point on a share nine times in ten, but another choice of orbitals often changes a share by 10 to 60% of itself, and typically moves a centre by 0.1 eV, or by 0.3 for an early metal's d and 0.7 for a metal's p."}, "notes": ["Our DFT code projects the states on free atoms' orbitals, made orthogonal by Löwdin's method, and our own script averages over energy, so counts and shares are approximate.", "A shell's centre is the mean energy of the middle 80% of its filled states, over all its element's atoms, and its marks are the means around their 10% and 90% points. Its count includes its share of the bonds, so a formally empty shell has one too.", "What a shell has below the lowest energy that is counted, as in the 2s bands of N, O and F, is left out, so its count can be short.", "Energies are from the valence-band top, and states are counted down to −12 eV, or −17 for Cs 5p and K 3p. A shell may have gaps between its marks, so its centre is a mean and needn't be a level. Weight in a distant band can pull a mark far out, and the centre too.", "The shares of the highest filled and the lowest empty state are means over any states that are degenerate with them. Those within 0.3 eV can differ, since a flatter band nearby can outweigh that state.", "The rest of the states lies in shells that aren't named, such as most elements' outer s, or in no orbital, as between the atoms. Most metals' empty p shells aren't projected on, so their neighbours' counts and shares take in part of that weight.", "The empty d shell of Cs isn't projected on, so the other atoms' shares take in part of that weight.", "These states are calculated without spin–orbit coupling, which would split Cs 5p.", "The remaining notes are on the crystal's structure and ground state.", "r²SCAN can choose the wrong magnetic order, or give one to a crystal that really has none."], "caution": "The crystal's structure or ground state is in some doubt; see the notes after the results.", "values": {"filled_shells": {"Cs 5p": {"electrons_per_atom": 6.0, "centre_eV": -6.65, "lower_mark_eV": -6.9, "upper_mark_eV": -5.2}, "K 3p": {"electrons_per_atom": 6.0, "centre_eV": -11.86, "lower_mark_eV": -11.9, "upper_mark_eV": -11.8}, "Tc 4d": {"electrons_per_atom": 4.5, "centre_eV": -3.16, "lower_mark_eV": -6.0, "upper_mark_eV": 0.0}, "F 2p": {"electrons_per_atom": 5.6, "centre_eV": -3.9, "lower_mark_eV": -5.7, "upper_mark_eV": -2.8}}, "shares_within_0.3_eV_of_the_valence_band_top_percent": {"Tc 4d": 64, "F 2p": 34, "the rest": 2}, "shares_within_0.3_eV_of_the_conduction_band_bottom_percent": {"Tc 4d": 81, "F 2p": 17, "the rest": 1}, "shares_of_the_highest_filled_state_percent": {"Tc 4d": 64, "F 2p": 35, "the rest": 2}, "shares_of_the_lowest_empty_state_percent": {"Tc 4d": 81, "F 2p": 16, "the rest": 3}, "other_spins_edge_below_the_valence_band_top_eV": 2.74, "other_spins_edge_above_the_conduction_band_bottom_eV": 1.38, "top_and_bottom_have_opposite_spins": true}, "structure": {"cell": {"a": 6.364, "c": 11.454}, "sites": [["Cs", "2b", 0, 0, 0], ["K", "2c", "1/3", "2/3", 0.25], ["Tc", "2d", "2/3", "1/3", 0.25], ["F", "12i", 0.0792, 0.4168, 0.6539]], "relaxed_in": "r²SCAN", "starting_structure": "a calculated one from the Alexandria database"}, "ground_state": {"method": "r²SCAN", "program": "our DFT code", "energy_above_hull_meV_per_atom": 42, "magnetic_order": "ferromagnetic", "kind_of_order_is_decided_in_this_method": false}, "notes_on_the_results": {"notes": ["The highest energy at which Cs 5p holds most of the states is −6.62 eV, and the next band begins 0.50 eV above that. The highest energy at which K 3p holds most of the states is −11.82 eV, and the next band begins 4.90 eV above that.", "The remaining notes are on the crystal's structure and ground state.", "The magnetic order is undecided, since the lowest states are too close to rank with confidence.", "Without a U, the gap in r²SCAN of a compound with moments on an open d shell can be several times too narrow."]}, "run_times": {"this_property": ["Our DFT code, r²SCAN single point with density of states (18 atoms, 75 k-points, 500-point k-mesh for the density of states, spin-polarised): 63 s on 16 vCPUs (Intel Xeon)."]}}